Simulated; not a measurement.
{"formula": "IrP3O9", "space_group": "P-1", "property": "surface energy and band edges", "of": {"face": "(0 1 -1)", "termination": "O, with P at 0.86 Å beneath it as cut"}, "method": {"name": "r²SCAN on a slab, with HSE06 for the band edges that are marked so", "program": "dft", "known_error": "In our tests on ten faces, ionisation energies were on average 0.4 eV off in HSE06 and 0.8 in r²SCAN, and up to 1.1 and 1.7 too low (MgO), and seven faces' affinities 0.3 and 0.4 eV off on average, and up to 0.9 and 1.2; the surface energy is untested."}, "notes": ["The cut parts groups that share a corner in the crystal, and leaves the bridging O on only one of them. Such a face may bond again in a way that wasn't found, and lie much lower.", "The band edges given are the crystal's own.", "Broken P–O bonds may be left dangling, and a face that rebonds can have a far lower energy and other band edges.", "The surface stress is rough: in our test on one face of a metal, it went from 0.8 to 1.9 N/m with the mesh and the thickness.", "The cut breaks 3.4 P–O (1.58 Å) bonds per nm², for the two new faces together.", "The slab is bare and stoichiometric. A learned potential (PET-OMat) chose its cut and starting positions, from which r²SCAN relaxed it, with its middle held. A reconstruction may have been missed.", "The remaining notes are on the crystal's structure and ground state.", "In our tests on compounds of Rh, Ir, Pd, Pt or Au with oxygen or a halogen, the gap in r²SCAN was typically 30 to 50% narrower than HSE06's, which may itself be too wide.", "With spin–orbit coupling a gap in r²SCAN is usually too narrow, so it needn't be nearer the real one than the gap without."], "caution": "Some of these results are doubtful; see the notes after them.", "structure": {"cell": {"a": 5.012, "b": 7.053, "c": 10.382, "alpha": 98.48, "beta": 92.13, "gamma": 92.15}, "sites": [["Ir", "1a", 0, 0, 0], ["Ir", "1g", 0, 0.5, 0.5], ["P", "2i", 0.2363, 0.3076, 0.2303], ["P", "2i", 0.4767, 0.0478, 0.8202], ["P", "2i", 0.4997, 0.3349, 0.6411], ["O", "2i", 0.0858, 0.2925, 0.3505], ["O", "2i", 0.0904, 0.2688, 0.1003], ["O", "2i", 0.1873, 0.0789, 0.8429], ["O", "2i", 0.2042, 0.3538, 0.6254], ["O", "2i", 0.3297, 0.8779, 0.0689], ["O", "2i", 0.3385, 0.6613, 0.4769], ["O", "2i", 0.3807, 0.5133, 0.2387], ["O", "2i", 0.452, 0.8608, 0.3062], ["O", "2i", 0.485, 0.1721, 0.2305]], "relaxed_in": "r²SCAN", "starting_structure": "a calculated one from the Materials Project", "slab": {"atoms": 78, "thickness_A": 18.6, "surface_cell": {"a": 5.01, "b": 11.66, "gamma": 86.8}}}, "values": {"surface_energy_J_per_m2": 1.04, "ionisation_energy_eV": 7.59, "electron_affinity_eV": 4.82, "ionisation_energy_hse06_eV": 8.4, "electron_affinity_hse06_eV": 4.16, "work_function_eV": 7.49, "gap_at_face_eV": 0.0, "tensile_surface_stress_averaged_over_directions_N_per_m": 0.2, "outer_atoms_move_out_from_slab_middle_A": {"O": 0.07}}, "ground_state": {"method": "r²SCAN", "program": "dft", "energy_above_hull_meV_per_atom": 0, "magnetic_order": "none"}, "notes_on_the_results": {"notes": ["The face has states of its own at the Fermi level. Moments or a larger reconstruction could open a gap and lower the energy.", "HSE06 was run on a mesh that is coarse for a slab with no gap, so its band edges are less sure.", "The values leave out spin–orbit coupling, which takes the crystal's gap from 2.77 to 2.62 eV, and can move both band edges.", "Another cut of this face gives 1.06 J/m²."]}, "run_times": {"this_property": ["The learned potential PET-OMat, first guess at the structure, which DFT may not use (26 atoms): 10 s on 4 vCPUs (Intel Xeon).", "The learned potential PET-OMat, screening and relaxations of candidate slabs, 4 runs: from 4.5 min (at most 128 atoms, 1 face) to 16 min (at most 128 atoms, 15 faces) on 16 vCPUs (AMD EPYC), summing to 35 min.", "r²SCAN relaxation in a fixed cell, 13 runs (cell with vacuum): from 23 s (52 atoms, 8 k-points, 6 steps) to 10 min (156 atoms, 9 k-points, 11 steps) on 16 vCPUs, summing to 39 min.", "r²SCAN single point, 19 runs: from 11 s (52 atoms, 45 k-points) to 6.0 min (156 atoms, 48 k-points, cell with vacuum) on 16 vCPUs, summing to 35 min.", "HSE06 single point with band energies (26 atoms, 30 k-points, bands at 6 k-points): 38 s on 16 vCPUs (AMD EPYC).", "r²SCAN single point with band energies, 2 runs (26 atoms, bands at 1 k-point): 7 s (24 k-points) and 8 s (30 k-points) on 4 vCPUs (AMD EPYC).", "r²SCAN single point with band energies, 3 runs (156 atoms, cell with vacuum): from 4.8 min (9 k-points, bands at 14 k-points) to 9.3 min (12 k-points, bands at 17 k-points) on 16 vCPUs, summing to 19 min.", "HSE06 single point, 5 runs (cell with vacuum): from 97 s (52 atoms, 8 k-points) to 6.6 min (104 atoms, 6 k-points) on 16 vCPUs, summing to 17 min.", "Together these used 39 vCPU-hours.", "These runs were for 5 cuts of its faces together."]}}